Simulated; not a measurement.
{"formula": "Sr3Mg3Ga2", "space_group": "Pnma", "property": "Bader charges", "method": {"name": "r²SCAN, with Bader's analysis of the density", "program": "our DFT code", "known_error": "In our tests on over 100 crystals, our DFT code's and VASP's mean charges of an element differed by 0.01 e in the median, and by about 0.3 e at most, in perchlorates, where our DFT code's match a calculation with all the electrons."}, "notes": ["Sites are numbered by element in the order of the structure's list, and are given only where an element's atoms differ by 0.05 e or more.", "A Bader charge is not an oxidation state: in a salt it's usually smaller, and in an alloy it also counts how the atoms share the space.", "Our own script averages the atoms' charges, and gives any maximum of the density on a bond between two like atoms of a non-metal or metalloid to those atoms.", "Electrons between the atoms, as in an electride, count as an atom's unless the density has a maximum there."], "caution": "The crystal's structure or ground state is in some doubt; see the notes after the results.", "values": {"mean_charges_e": {"Sr": 1.24, "Mg": 0.59, "Ga": -2.75}, "charges_of_unlike_sites_e": {"Mg1": -0.17, "Mg2": 0.97}, "mean_basin_volumes_Å3": {"Sr": 23.9, "Mg": 21.6, "Ga": 52.9}}, "structure": {"cell": {"a": 8.805, "b": 17.211, "c": 6.397}, "sites": [["Sr", "4c", 0.1654, 0.25, 0.1407], ["Sr", "8d", 0.0356, 0.1079, 0.6144], ["Mg", "4c", 0.3291, 0.25, 0.618], ["Mg", "8d", 0.1689, 0.0346, 0.1101], ["Ga", "8d", 0.1206, 0.6065, 0.8836]], "relaxed_in": "r²SCAN", "starting_structure": "a calculated one from the Alexandria database"}, "ground_state": {"method": "r²SCAN", "program": "our DFT code", "energy_above_hull_meV_per_atom": 61, "magnetic_order": "none"}, "notes_on_the_results": {"notes": ["The remaining notes are on the crystal's structure and ground state.", "No moments are counted, by the atomic spheres and the net moment, but the run that gives the ground state's energy is spin-polarised, which the real crystal may not be. Its spin density's absolute value adds up to 0.11 μB per atom. Other results here may be for a state without spin."]}, "run_times": {"this_property": ["Our DFT code, r²SCAN single point with Bader charges, 2 runs (32 atoms, 96 k-points, spin-polarised): 3.5 to 7.7 min each on 16 vCPUs."]}}